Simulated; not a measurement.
{"formula": "V12Ga3Ge", "space_group": "Pmmm", "property": "Bader charges", "method": {"name": "r²SCAN, with Bader's analysis of the density", "program": "our DFT code", "known_error": "In our tests on over 100 crystals, our DFT code's and VASP's mean charges of an element differed by 0.01 e in the median, and by about 0.3 e at most, in perchlorates, where our DFT code's match a calculation with all the electrons."}, "notes": ["Sites are numbered by element in the order of the structure's list, and are given only where an element's atoms differ by 0.05 e or more.", "A Bader charge is not an oxidation state: in a salt it's usually smaller, and in an alloy it also counts how the atoms share the space.", "Our own script averages the atoms' charges, and gives any maximum of the density on a bond between two like atoms of a non-metal or metalloid to those atoms.", "Electrons between the atoms, as in an electride, count as an atom's unless the density has a maximum there.", "The remaining notes are on the crystal's structure and ground state.", "r²SCAN can give a metal moments that are too large, or that the real one lacks, and can choose the wrong order."], "structure": {"cell": {"a": 4.753, "b": 4.759, "c": 9.493}, "sites": [["V", "2m", 0, 0.2496, 0], ["V", "2n", 0, 0.2517, 0.5], ["V", "2s", 0.5, 0, 0.1228], ["V", "2s", 0.5, 0, 0.3735], ["V", "4x", 0.2507, 0.5, 0.2518], ["Ga", "1f", 0.5, 0.5, 0], ["Ga", "2q", 0, 0, 0.2506], ["Ge", "1h", 0.5, 0.5, 0.5]], "relaxed_in": "r²SCAN", "starting_structure": "a calculated one from the Alexandria database"}, "values": {"mean_charges_e": {"V": 0.41, "Ga": -1.18, "Ge": -1.41}, "charges_of_unlike_sites_e": {"V1": 0.39, "V2": 0.44, "V3": 0.39, "V4": 0.43, "V5": 0.41}, "mean_basin_volumes_Å3": {"V": 12.1, "Ga": 17.0, "Ge": 18.3}}, "ground_state": {"method": "r²SCAN", "program": "our DFT code", "energy_above_hull_meV_per_atom": 37, "magnetic_order": "ferromagnetic"}, "run_times": {"this_property": ["Our DFT code, r²SCAN single point with Bader charges (16 atoms, 448 k-points, spin-polarised): 90 s on 16 vCPUs (AMD EPYC)."]}}